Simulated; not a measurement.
{"formula": "C13H8ClCuN5O", "space_group": "P2_1/m", "property": "orbital make-up of the electronic states", "method": {"name": "r²SCAN+rVV10, with Löwdin's projections of the states", "program": "our DFT code", "known_error": "In our tests on 61 crystals, our DFT code and VASP agreed within 0.05 eV on a centre and 1 point on a share nine times in ten, but another choice of orbitals often changes a share by 10 to 60% of itself, and typically moves a centre by 0.1 eV, or by 0.3 for an early metal's d and 0.7 for a metal's p."}, "notes": ["Our DFT code projects the states on free atoms' orbitals, made orthogonal by Löwdin's method, and our own script averages over energy, so counts and shares are approximate.", "A shell's centre is the mean energy of the middle 80% of its filled states, over all its element's atoms, and its marks are the means around their 10% and 90% points. Its count includes its share of the bonds, so a formally empty shell has one too.", "Energies are from the valence-band top, and states are counted down to −12 eV. A shell may have gaps between its marks, so its centre is a mean and needn't be a level. Weight in a distant band can pull a mark far out, and the centre too.", "The shares of the highest filled and the lowest empty state are means over any states that are degenerate with them. Those within 0.3 eV can differ, since a flatter band nearby can outweigh that state.", "The rest of the states lies in shells that aren't named, such as most elements' outer s, or in no orbital, as between the atoms. Most metals' empty p shells aren't projected on, so their neighbours' counts and shares take in part of that weight.", "The remaining notes are on the crystal's structure and ground state.", "r²SCAN binds monovalent Cu in halides too weakly against divalent Cu and the metal, by 0.3 to 0.5 eV for each Cu atom in our tests against measurement. So it makes the real CuCl, CuBr and CuI unstable, and halides with less Cu too stable.", "Without a U, the gap in r²SCAN+rVV10 of a compound with moments on an open d shell can be several times too narrow.", "r²SCAN+rVV10 can choose the wrong magnetic order, or give one to a crystal that really has none."], "caution": "Some of these results are doubtful; see the notes after them.", "values": {"filled_shells": {"Cu 3d": {"electrons_per_atom": 9.3, "centre_eV": -2.28, "lower_mark_eV": -4.3, "upper_mark_eV": -0.7}, "C 2p": {"electrons_per_atom": 2.6, "centre_eV": -5.37, "lower_mark_eV": -9.9, "upper_mark_eV": -1.7}, "O 2p": {"electrons_per_atom": 4.7, "centre_eV": -2.46, "lower_mark_eV": -6.1, "upper_mark_eV": -0.5}, "N 2p": {"electrons_per_atom": 3.6, "centre_eV": -4.43, "lower_mark_eV": -9.6, "upper_mark_eV": -0.7}, "H 1s": {"electrons_per_atom": 0.7, "centre_eV": -6.08, "lower_mark_eV": -10.2, "upper_mark_eV": -3.5}, "Cl 3p": {"electrons_per_atom": 5.6, "centre_eV": -2.21, "lower_mark_eV": -3.7, "upper_mark_eV": -0.7}}, "shares_within_0.3_eV_of_the_valence_band_top_percent": {"N 2p": 37, "Cu 3d": 31, "Cl 3p": 15, "C 2p": 4, "O 2p": 3, "H 1s": 1, "the rest": 9}, "shares_within_0.3_eV_of_the_conduction_band_bottom_percent": {"Cu 3d": 54, "N 2p": 24, "Cl 3p": 7, "C 2p": 3, "H 1s": 1, "the rest": 10}, "shares_of_the_highest_filled_state_percent": {"N 2p": 37, "Cu 3d": 29, "Cl 3p": 16, "C 2p": 5, "H 1s": 1, "the rest": 10}, "shares_of_the_lowest_empty_state_percent": {"Cu 3d": 54, "N 2p": 25, "Cl 3p": 7, "C 2p": 3, "H 1s": 1, "the rest": 10}}, "structure": {"cell": {"a": 3.66, "b": 13.648, "c": 11.7, "beta": 94.7}, "sites": [["Cu", "2e", 0.0939, 0.25, 0.1739], ["C", "2e", 0.5941, 0.25, 0.5203], ["C", "4f", 0.0257, 0.0908, 0.735], ["C", "4f", 0.0766, 0.5797, 0.6953], ["C", "4f", 0.1186, 0.5665, 0.1627], ["C", "4f", 0.1258, 0.0165, 0.6625], ["C", "4f", 0.1625, 0.0317, 0.136], ["C", "4f", 0.1778, 0.6657, 0.6283], ["O", "2e", 0.4533, 0.25, 0.612], ["N", "2e", 0.9005, 0.25, 0.3197], ["N", "4f", 0.0677, 0.1032, 0.2051], ["N", "4f", 0.3282, 0.6605, 0.5314], ["H", "4f", 0.0667, 0.1661, 0.7107], ["H", "4f", 0.2, 0.6226, 0.1043], ["H", "4f", 0.2466, 0.033, 0.5831], ["H", "4f", 0.2786, 0.0555, 0.0583], ["Cl", "2e", 0.4736, 0.25, 0.034]], "relaxed_in": "r²SCAN+rVV10", "starting_structure": "a measured one from the Crystallography Open Database"}, "ground_state": {"method": "r²SCAN+rVV10", "program": "our DFT code", "energy_above_hull_meV_per_atom": 219, "magnetic_order": "antiferromagnetic", "kind_of_order_is_decided_in_this_method": false}, "notes_on_the_results": {"notes": ["What a shell has below the lowest energy that is counted, as in the 2s bands of N, O and F, is left out, so its count can be short. That limit may run through a band here, so the marks and centres of H 1s may depend on it.", "The remaining notes are on the crystal's structure and ground state.", "The magnetic order is undecided, since the lowest states are too close to rank with confidence.", "The gap depends on the order: in r²SCAN+rVV10 and on the same k-points, another state, with a net moment of 1.0 μB per formula unit, has a gap that is 0.11 eV narrower."]}, "run_times": {"this_property": ["Our DFT code, r²SCAN+rVV10 single point with density of states (58 atoms, 63 k-points, 300-point k-mesh for the density of states, spin-polarised): 9.9 min on 16 vCPUs (AMD EPYC)."]}}